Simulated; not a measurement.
{"formula": "Ta3B2", "space_group": "P4/mbm", "property": "dilute substitutional solute", "of": {"solute": "Si"}, "method": {"name": "r²SCAN supercell, relaxed in a fixed cell and corrected for its strain", "program": "dft", "known_error": "In pure non-magnetic metals, plain r²SCAN missed 22 measured heats of solution by 0.13 eV on average and up to 0.5, 32 changes of volume by 0.6 Å³ and up to 3.8, with transition metals' the worst, and 18 bindings with a vacancy by 0.07 eV and up to 0.2, and all three heats at saturation were 0.3 to 0.7 eV too high; no compound was checked."}, "notes": ["One atom of Si took the place of one of B or Ta in a supercell of 60 atoms that repeats every 9.3 Å, and the atoms were relaxed in the fixed cell. Each of three unlike sites was calculated.", "An element's sites are numbered in the order in which the structure lists them.", "The values leave out spin–orbit coupling."], "structure": {"cell": {"a": 6.183, "c": 3.286}, "sites": [["Ta", "2a", 0, 0, 0], ["Ta", "4h", 0.177, 0.677, 0.5], ["B", "4g", 0.3915, 0.8915, 0]], "relaxed_in": "r²SCAN", "starting_structure": "a calculated one from the Materials Project"}, "values": {"replaces": "B", "heat_of_solution_from_its_element_eV": -1.15, "chemical_potential_of_the_replaced_atom_for_that_heat_from_its_element_eV": -1.85, "heat_of_solution_at_saturation_eV": 0.97, "change_of_volume_Å3_per_solute_atom": 8.0}, "ground_state": {"method": "r²SCAN", "program": "dft", "energy_above_hull_meV_per_atom": 0, "magnetic_order": "none"}, "notes_on_the_results": {"notes": ["Its heat of solution on B is −1.15 eV, counted from Si (space group Fd-3m), so dissolving it gives off heat. That is for the growth of the host that favours the solute most, with a chemical potential, counted from the element at 0 K, of −1.85 eV for B, in equilibrium with elemental Ta. The heat would be 1.31 eV on Ta1 and 3.54 eV on Ta2, in the growth that favours each. So those differences needn't be site preferences. The Si prefers the site of B to that of Ta1 by 2.63 eV where the host is grown poorest in B, and the site of B to that of Ta1 by 2.20 eV where it is poorest in Ta. At saturation the heat on B is 0.97 eV, with chemical potentials, counted from the elements at 0 K, of −1.86 eV for Si and −1.60 eV for B, in equilibrium with solid TaB from the Materials Project and solid Ta₅SiB₂ (structure by analogy). That heat depends on how stable solid Ta₅SiB₂ really is, for which only a predicted structure was used. The higher the heat at saturation, the less dissolves.", "With the Si on B, relaxing moves the nearest atom, B, by 0.13 Å outwards. The Si ends 0.04 Å off the site, and as nearest neighbours has 1 B at 2.06 Å. By the cell's stress and the host's bulk modulus, each atom of Si would swell the crystal by 8.0 Å³, or 63% of a mean atom's volume. For the fixed cell's strain, 0.05 eV has been taken off its energy there. For a large misfit, larger cells changed the heats by up to 0.2 eV in our three tests, and may change them by more. This state has no moments, and no run started with one on the solute.", "On Ta1 the Si would change the volume by −5.1 Å³, and has 4 B at 2.54 Å and 8 Ta at 2.80 Å. On Ta2 it would change the volume by −2.1 Å³, and has 6 B at 2.27 to 2.89 Å and 5 Ta at 2.74 to 2.84 Å.", "No site between the atoms was calculated. Each cell was relaxed again after the Si had been pushed 0.3 Å off its place, so that no symmetry could hold it. That gained no more than 0.02 eV. A lower form may still have been missed. Zero-point motion and the entropy of vibrations are left out."]}, "run_times": {"this_property": ["Choice of a supercell: 2 s on 16 vCPUs (Intel Xeon).", "r²SCAN single point, 9 runs: from 31 s (10 atoms, 1,080 k-points) to 3.9 min (60 atoms, 180 k-points) on 16 vCPUs (AMD EPYC), summing to 16 min.", "r²SCAN relaxation in a fixed cell, 9 runs (60 atoms, 24 k-points): from 34 s (4 steps) to 1.9 min (6 steps) on 16 vCPUs (AMD EPYC), summing to 9.7 min.", "Together these used 6.8 vCPU-hours.", "Its runs, timed or not, include those on the perfect crystal, but not any shared ones behind its elements' energies and its competing phases."]}}